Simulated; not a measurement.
{"formula": "LaZr2Ga2", "space_group": "I4/mmm", "property": "plasma frequency and Fermi velocity", "method": {"name": "r²SCAN", "program": "The DFT code and BoltzTraP2 26.3.1", "known_error": "In our tests on 28 metals, its plasma frequencies missed the measured ones by 13% in the median and were mostly too high, most of all in the magnets Fe and FeSn, at 1.7 and 2.6 times the measured."}, "notes": ["BoltzTraP2 interpolated the bands from 161 irreducible k-points. The sums over the Fermi surface are at 300 K, without spin–orbit coupling. The plasma frequency is Drude's, unscreened. All electrons are taken to have one mean free path λ, which isn't calculated. Correlations that make electrons heavier are left out.", "These are the figures of the magnetic order that is given, and can change much with that order.", "The remaining notes are on the crystal's structure and ground state.", "r²SCAN can give a metal moments that are too large, or that the real one lacks, and can choose the wrong order."], "caution": "The crystal's structure or ground state is in some doubt; see the notes after the results.", "values": {"plasma_frequency_eV": 3.89, "rms_fermi_velocity_1e5_m_per_s": 4.35, "resistivity_times_mean_free_path_1e-16_ohm_m2": 15.3, "lowest_plasma_frequency_eV": 3.63, "highest_plasma_frequency_eV": 4.36, "resistivity_times_mean_free_path_along_best_axis_1e-16_ohm_m2": 12.8, "resistivity_times_mean_free_path_along_worst_axis_1e-16_ohm_m2": 17.0, "spin_polarisation_of_current_percent": 27}, "structure": {"cell": {"a": 4.37, "c": 12.563}, "sites": [["La", "2a", 0, 0, 0], ["Zr", "4d", 0, 0.5, 0.25], ["Ga", "4e", 0, 0, 0.3987]], "relaxed_in": "r²SCAN", "starting_structure": "a calculated one from the Alexandria database"}, "ground_state": {"method": "r²SCAN", "program": "dft", "energy_above_hull_meV_per_atom": 114, "magnetic_order": "ferromagnetic", "kind_of_order_is_decided_in_this_method": false}, "notes_on_the_results": {"notes": ["The plasma frequency is 3.63 eV in the ab plane and 4.36 along c, with a root mean square of 3.89.", "The resistivity times λ is 17.0 × 10⁻¹⁶ Ω m² in the ab plane and 12.8 along c, with a harmonic mean of 15.3.", "The mean plasma frequency is 3.10 eV for the majority spin and 2.35 eV for the minority spin, which add in squares. In these sums the two spins have 0.38 and 0.35 states per eV and atom, with root-mean-square velocities of 4.81 and 3.79 × 10⁵ m/s. With one relaxation time, the current's spin polarisation is 27%, in favour of the majority spin.", "The remaining notes are on the crystal's structure and ground state.", "The magnetic order is undecided, since the lowest states are too close to rank with confidence."]}, "run_times": {"this_property": ["r²SCAN single point with band energies, 3 runs (5 atoms, 1,024 k-points, spin-polarised): from 13 s (bands at 87 k-points) to 21 s (bands at 320 k-points) on 16 vCPUs (AMD EPYC), summing to 50 s.", "BoltzTraP2, band interpolation and Boltzmann transport, 2 runs (5 atoms, 9 bands): 6 s (87 irreducible k-points) and 6 s (161 irreducible k-points) on 4 vCPUs (Intel Xeon).", "Together these used 14 vCPU-minutes."]}}